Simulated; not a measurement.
{"step": "Al(CH3)2Cl* → Al(CH3)Cl* + CH3*", "covered_by": "CH3CH(CH3)O*, 5 in the cell, or 3.7 a nm²", "face": "γ-TiAl(110)", "about": "Part of a network of reactions for the thermal atomic layer deposition of TiAl on itself. The slab was cut from the crystal at rev-vdW-DF2's lattice (a = 2.808, c = 4.064 Å), and is 8.4 Å thick, with its lowest 57% of atoms held and Al outermost. Its indices are those of the usual four-atom cell, whose a is √2 times that one. In rev-vdW-DF2 it had the lowest surface energy, by only 1 to 3%, of 8 endings of 5 low-index faces that aren't polar, each in its smallest cell, at chemical potentials midway between those of the film's equilibria with its two neighbouring solids. In rev-vdW-DF2's tests of this slab with Cl, CO and an adatom, a finer k-mesh than the energies' moved an energy of adsorption by up to 0.02 eV (1.3%), a wider cell (where the site was the same) by 0.02 eV (1.4%), and more held layers by 0.09 eV (6.0%), where the percentages are of those energies' mean size. The film is taken to be this form of the crystal, though it may grow in another, or be amorphous. The clean slab has no moment in rev-vdW-DF2, but r²SCAN+rVV10 has a magnetic state that is 5 meV an atom lower, which isn't used.", "method": "Plane-wave PAW DFT in our DFT code. rev-vdW-DF2 made the structures and vibrations, from starts that learned potentials proposed, and r²SCAN+rVV10, optB88-vdW and RPBE are single points on those structures. optB88-vdW is close kin to rev-vdW-DF2, so their agreement shows little. RPBE has no dispersion, so it binds large fragments too weakly, to the slab and to each other. A star marks what is adsorbed. Energies are electronic, with no zero-point energy unless they say so. PET-MAD ran with D3 dispersion. The slab is Al48Ti36, with its lowest 48 atoms held, in a cell of 1.37 nm² by 27.5 Å, with a dipole correction. Its k-mesh is 2×2 shifted for structures and 3×3 for energies, which are extrapolated from a Gaussian smearing of 0.2 eV. Each energy had a search for lower electronic states. rev-vdW-DF2's also tested for a magnet, and the other methods have spin only where it found one. In a bond or a structure the slab's atoms are marked (s) and the layer's (l), and z is from the slab's highest atom under the layer alone. Atoms count as bonded within 1.22 times the sum of their covalent radii plus 0.1 Å, and hollows of different stacking aren't told apart. Wavenumbers are with the slab held still, so by the reduced mass the stretch of a bond to one of its atoms is too low, by up to about half where that atom is much the lighter. The layer is held still too, so the stretch of a heavy atom's bond to one of its light atoms can be several times too low. The layer's copies are spectators, and whatever the equation names is added to them. Every structure has that same count, which stay whole on the slab but are arranged anew, and its energy is taken against the layer alone, as its own search arranged it, which needn't be the lowest way. What is added can squeeze the spectators into the rest of a small cell, which can cost more than on a wide face at this coverage. Only a metal atom that is added, bare or in a complex, may bond to spectators, and not if one of its ligands is their like. Any other bond to one counts as another species, and so as another step. Whether such a layer would form, or last at a process's temperature, isn't tested here. Each reactant and product is at its lowest found, in a cell of its own with the whole layer. But Al(CH3)2Cl* was sought by landing the free molecule, so a lower form may lie behind a barrier. A path may pass through such a form, and the values still count from the given one.", "the_layer_alone_in_rev-vdW-DF2": {"copies_by_their_bonds": {"O to 2 Al": 5}}, "search": "The learned potential PET-MAD began 18 scans and 40 guesses with the bonds half made, tried tops in 80 further arrangements of the spectators, and refined the lowest. DFT tried 4 of its lowest paths, and a lower one may exist. Moves between sites, of the spectators too, are taken to be faster than the step.", "known_errors": ["Against 15 barriers of small molecules on Ru, Rh, Ir and NiAl, derived from measurements (three are those of functionals that match molecular beams, one of them RPBE), the mean absolute error was 0.41 eV (46% of the mean size) in rev-vdW-DF2, 0.50 (55%) in r²SCAN+rVV10, 0.35 (39%) in optB88-vdW and 0.16 (18%) in RPBE. On average rev-vdW-DF2 put the 7 from the gas 0.56 eV (77%) too low, the 5 splittings on the surface 0.29 eV (31%) too low and the 3 recombinations 0.28 eV (22%) too high. In rev-vdW-DF2, 29 differences between them of over 0.2 eV (0.87 on average) were 58% off, and 86% had the right sign. So rev-vdW-DF2 missed our pass mark (0.2 eV and 25%, with differences under 50% off and 85% right in sign). RPBE met it. Trends between faces are barely tested. No measured case had a halogen, a precursor or a large ligand, or was on Mo or a silicide.", "In all 26 whole reactions that were checked against tabulated enthalpies (of metal halides, carbonyls and RuO₄), all four methods put the way from the gaseous precursor to the film too far uphill, by a mean 1.6 to 1.9 eV a molecule (47% to 57% of the mean size). Their spread doesn't show this error, and how it's shared among the steps is unknown.", "That check is of clean faces. Among spectators only two values were checked, water's binding among O on Ru and CO's barrier to burning among O on Rh (with 0.44 of a layer, against the measured 0.5), and the mean absolute error was 0.18 eV (20% of the mean size) in rev-vdW-DF2, 0.33 (37%) in r²SCAN+rVV10, 0.18 (21%) in optB88-vdW and 0.27 (30%) in RPBE. These are too few for a pass.", "A lower arrangement may exist. A fragment that is no step's reactant has seldom had such a start.", "Of 161 random states and tops on covered faces, a search twice as long from another seed found one lower by over 0.1 eV for 29 (18%), by 1.12 eV at most, and only a higher one for 25. It found one for 1 of the 2 that had none.", "In 14 random cases with no spin in the narrower cells, VASP's r²SCAN+rVV10 gave the saddles' heights over their two ends within 0.008 eV of this program's on average (1.0% of their mean size), and 0.04 eV at worst."], "outcome": "On the lowest proposed path DFT found no saddle, and its start relaxed straight to the products. The top is no stationary point: DFT relaxed it with its reacting coordinates held where PET-MAD's path was highest, and with springs on any other bond within the adsorbate that was about to part.", "top_above_the_reactants_eV": {"covered": {"rev-vdW-DF2": 0.24, "r²SCAN+rVV10": 0.03, "optB88-vdW": 0.29, "RPBE": 1.29, "range": "1.26 eV, 272% of their mean size (0.26 eV without RPBE)"}, "clean": {"rev-vdW-DF2": 0.08, "r²SCAN+rVV10": 0.11, "optB88-vdW": 0.08, "RPBE": 0.08}}, "top_above_the_free_molecule_eV": {"covered": {"rev-vdW-DF2": -0.23, "r²SCAN+rVV10": -0.48, "optB88-vdW": -0.34, "RPBE": 1.71, "range": "2.19 eV, 317% of their mean size (0.25 eV without RPBE)", "signs": "differ, but only by RPBE's"}, "clean": {"rev-vdW-DF2": -1.22, "r²SCAN+rVV10": -1.37, "optB88-vdW": -1.21, "RPBE": -0.42}}, "rates": {"about": "By transition-state theory, at kT/h over the highest in free energy of the top and the two sides, with no tunnelling, diffusion or count of equivalent paths. Where two fragments meet, a constant is per site, and is to be multiplied by both coverages. The adsorbate's atoms vibrate harmonically on a rigid slab, with imaginary modes and those under 50 cm⁻¹ raised to that, which understates the entropy of what is loosely bound. They leave out the layer's own vibrations and the entropy of its arrangements. The products apart have no energy here, so no rise to them is counted.", "°C": [200, 300, 400], "forward": {"rev-vdW-DF2_zero_point_change_to_the_top_eV": 0.02, "rev-vdW-DF2_prefactor_over_the_top_at_300_°C_per_s": "6.9e+09", "log10_rate_constant_per_s": {"rev-vdW-DF2": [7.1, 7.5, 7.8], "r²SCAN+rVV10": [9.3, 9.4, 9.4], "optB88-vdW": [6.5, 7.1, 7.5], "RPBE": [-4.1, -1.7, 0.0], "range": [13.4, 11.1, 9.4], "range_without_RPBE": [2.8, 2.3, 1.9]}}, "from_the_gas": {"about": "Of an ideal gas that is trapped at every collision, and then either leaves or takes this step, on 15 sites a nm². It assumes a free way to where the path begins, which may be a ready hole in the layer, so the real chance may be orders of magnitude lower.", "collisions_per_site_and_s_at_10_Pa": [8400.0, 7600.0, 7000.0], "log10_chance_per_collision_if_the_way_in_is_free": {"rev-vdW-DF2": [-5.0, -5.3, -5.4], "r²SCAN+rVV10": [-2.4, -3.1, -3.6], "optB88-vdW": [-3.8, -4.3, -4.6], "RPBE": [-25.8, -22.4, -20.0], "range": [23.4, 19.3, 16.4], "range_without_RPBE": [2.6, 2.2, 1.8]}}}, "in_rev-vdW-DF2": {"apart": {"Al(CH3)2Cl*": "it lies clear of the slab", "CH3*": "C to 1 Al"}, "along_the_path": {"top": {"eV_against_the_top_on_the_structures_mesh": 0.0, "parting_Al1–C6_Å": 2.62, "bonded": "Al to 4 Al and 1 Ti; C to 1 Al; Cl to 1 Al"}, "after": {"eV_against_the_top_on_the_structures_mesh": -0.12, "parting_Al1–C6_Å": 3.29, "bonded": "Al to 4 Al and 1 Ti; C to 1 Al; Cl to 1 Al"}}, "at_the_top": {"bonds_to_the_slab_Å": {"Al1–Ti(s)": [2.7], "Al1–Al(s)": [2.71, 2.9, 2.93, 3.03], "C6–Al(s)": [2.07], "Cl10–Al(s)": [2.4]}, "own_bonds_Å": {"Al1–C2": 1.98, "Al1–Cl10": 2.4}, "bader_charge_e": -1.27, "bader_charges_e": {"Al1": 1.09, "C2": -0.66, "C6": -0.75, "Cl10": -0.87}, "work_function_eV": {"the_layer_alone": 2.9, "with_it": 3.55}, "wavenumbers_cm-1": "61 117 124 131 147 155 176 197 241 279 282 299 411 565 593 602 654 661 1154 1168 1380 1392 1401 1415 2940 2947 3002 3021 3037 3047", "to_the_nearest_spectators_Å": ["H8–H(l) 1.97", "H4–H(l) 2.09", "H7–H(l) 2.11"], "structure_Å": "Al1 0.00 0.00 1.40; C2 0.29 1.02 3.07; H3 0.15 0.35 3.93; H4 1.28 1.48 3.16; H5 -0.46 1.82 3.15; C6 2.04 -1.41 2.25; H7 2.68 -0.62 2.66; H8 1.16 -1.48 2.91; H9 2.55 -2.37 2.37; Cl10 -1.78 -1.24 2.43; Ti(s) -0.12 0.09 -1.30; Al(s) 2.03 -1.33 0.19; Al(s) -2.24 -1.28 0.07; Al(s) 1.96 1.51 -0.16; Al(s) -2.21 1.49 -0.03; H(l) 0.00 -3.02 3.31; H(l) 1.69 3.47 2.70; H(l) 4.26 0.75 2.34"}}, "notes": ["Al(CH3)2Cl* is bound differently on the clean face (Al to 4 Al and 1 Ti; C to 1 Al; Cl to 1 Al), so the two faces' values are of unlike states.", "In RPBE the reactant lies above the free molecule at this structure, so barriers and rates from that state mean little there."], "doubts": ["The barrier to getting through the layer from the gas has no estimate here, and may be what limits this step.", "Some of these results are doubtful; see the notes after them."], "notes_on_the_results": {"doubts": ["In rev-vdW-DF2 2 of 6 starts of Al(CH3)2Cl* didn't stay as they were. The lowest of those became Al(CH3)Cl* + CH3*, 0.12 eV above the given state, which may be short-lived."]}, "run_times": ["a search for a fragment's layers with the learned potential PET-MAD (216 atoms): 9,014 s on 16 vCPUs (AMD EPYC).", "anneals by molecular dynamics, and relaxations with a learned potential, and not DFT (139 atoms): 135 s on one shared H100.", "relaxations with a learned potential, and not DFT (139 atoms): 2 s on one shared H100.", "rev-vdW-DF2 relaxation of a slab in our DFT code, 5 runs (139 atoms): 194 to 386 s each on 16 vCPUs (AMD EPYC, Intel Xeon).", "rev-vdW-DF2 single point on a slab in our DFT code, with a search for lower electronic states, 3 runs (139 to 149 atoms): 36 to 886 s each on 16 vCPUs (AMD EPYC, Intel Xeon).", "a search for a fragment's poses with the learned potential PET-MAD (94 atoms): 450 s on 16 vCPUs (AMD EPYC).", "a search for a step's saddles with the learned potential PET-MAD, 2 runs (94 to 149 atoms): 1,045 to 3,589 s each on 16 vCPUs (AMD EPYC).", "a search for a fragment's poses among spectators with the learned potential PET-MAD (149 atoms): 1,793 s on 16 vCPUs (AMD EPYC).", "rev-vdW-DF2 search for a saddle and its ends in our DFT code, with the learned potential PET-MAD choosing the steps (149 atoms): 1,449 s on 16 vCPUs (Intel Xeon).", "r²SCAN+rVV10 single point on a slab in our DFT code, with a search for lower electronic states, 2 runs (139 to 149 atoms): 179 to 290 s each on 16 vCPUs (AMD EPYC).", "optB88-vdW single point on a slab in our DFT code, with a search for lower electronic states, 2 runs (139 to 149 atoms): 63 to 89 s each on 16 vCPUs (AMD EPYC).", "RPBE single point on a slab in our DFT code, with a search for lower electronic states, 2 runs (139 to 149 atoms): 48 to 66 s each on 16 vCPUs (AMD EPYC).", "rev-vdW-DF2 force constants of an adsorbate by finite differences in our DFT code, 2 runs (149 atoms): 496 to 1,450 s each on 16 vCPUs (AMD EPYC, Intel Xeon)."]}